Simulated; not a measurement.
{"material": "amorphous SiO₂/largely crystalline HfO₂ with an oxide layer of 50% Dy and 50% W", "family": "dipole layers between amorphous silica and largely crystalline hafnia", "design": {"dopant": "Dy", "codopant": "W", "share": 50}, "added_cations_1e14_per_cm2": {"Dy": 3.63, "W": 3.63}, "method": "Learned potentials made this structure. NEP89 quenched the two films, and PET-MAD relaxed them, and then, with every mass set to 25 u, melted the middle of the stack at 5000 K, held it at 3200 K for 4.5 ps, cooled it to 1400 K in 9 ps and then to 100 K, and relaxed it. r²SCAN in our DFT code at 500 eV (PAW, Γ point, dipole correction) then relaxed it for up to 12 steps, towards 0.12 eV/Å. Atoms tagged 0 stayed where the potentials put them, and those tagged 2 moved as one body. The undoped stacks' and crystalline oxides' values were calculated beforehand in our DFT code, with the same PAW files. A threshold shift is the vacuum step of a blank, which is the same stack with a layer of HfO₂, less this stack's. The learned potential is poor for open 4f shells, so it melted Y in place of Dy, and only the DFT relaxation tells the two apart. There Dy is trivalent, with its 4f electrons held in the core, so their levels are left out of the gap.", "check_against_measurements": "This method missed its check: for six elements, differences between mean shifts were 0.32 V off, where 0.25 was allowed and predicting no change gives 0.44. That supports a large change's direction, and not its size. The other quantities are unchecked. Measured with Dy alone, in other stacks: about −0.25 V from a 1 nm cap, of which an unknown share reached the interface (Van Elshocht et al., Journal of Vacuum Science and Technology B 27, 209, 2009). No measured shift was compared for W.", "limits": "There is no silicon channel, gate metal or fixed charge, and the layer was put at the interface by hand. The potentials have no explicit long-range electrostatics. PET-MAD's energies favour large dipoles more than r²SCAN's do, so it probably exaggerates differences between layers. The slab's free faces can set its gap. The melt's height is fixed by an assumed volume for each oxide, which the added thickness mostly repeats.", "note": "This is one small glass. Its step scatters from glass to glass by 0.6 to 1.2 V, depending on the layer, so only the mean of many is a prediction. A state's shares are as our DFT code divides it among the atoms, and another division would give other shares.", "caution": "Some of these results are doubtful; see the notes after them.", "zero_of_the_shifts": "The blank only adds HfO₂ to HfO₂, which should shift nothing, yet its vacuum step lies 0.26 ± 0.05 V from that of the stack with no layer, for an unknown cause. So the zero of these shifts is unsure by about that much, and those from the blank were mostly more negative than the measured ones.", "threshold_shift_of_all_cells_V": {"mean": -0.297, "standard_error": 0.073, "cells": 128, "mean_from_the_stack_with_no_layer": -0.032}, "r2SCAN": {"vacuum_step_hafnia_less_silica_eV": -0.301, "slab_gap_eV": 2.301, "highest_filled_state_shares": {"Si": 0.0, "O": 0.95, "Hf": 0.05, "Dy": 0.0, "W": 0.0}, "lowest_empty_state_shares": {"Si": 0.02, "O": 0.4, "Hf": 0.01, "Dy": 0.01, "W": 0.56}, "threshold_shift_V": -1.631, "largest_force_left_eV_per_angstrom": 0.088, "dopants": {"Dy": {"effective_coordination_number": 5.34, "oxygen_bond_angstrom": 2.263, "share_of_its_oxygens_on_Si": 0.23, "share_of_its_oxygens_on_Hf": 0.59}, "W": {"effective_coordination_number": 4.98, "oxygen_bond_angstrom": 1.875, "share_of_its_oxygens_on_Si": 0.14, "share_of_its_oxygens_on_Hf": 0.67}}, "Si_O_Si_bridges": 44, "oxygens_on_one_Si": 8, "O_O_bonds": 0}, "structure_from_the_learned_potentials": {"cell_angstrom": [10.5, 10.5, 30.0], "elements": "Si O O O O Si Si O O O Si O Si O O Si Si O Si Si O O O O O O O Si O O Si O O O O O O O Si O Si Si O O Si O Si O O O O Si O O O O Si O O O Si O O Si O O Si O O Si Si Si O Hf Hf O O O O O O O O Hf O Hf O O O O O Hf O Hf O Hf O O O O O Hf Hf O O Hf Hf O O O O O Hf Hf O O O O Hf Hf O O O O Hf Hf O O O O Hf Hf O O Hf Hf O Hf Hf O O O Hf O Dy O O O O W Dy O O O O O O O O W W O O W O O Dy O O Dy", "tags": "00000101101101110010101010110010110000110110010101101101111000011010010022122212111111222121212112212111221211122211112212211211122222211221221111111111111111111111111111", "positions_angstrom": [[2.89, 8.423, 5.81], [7.888, 6.806, 6.158], [8.286, 2.009, 7.136], [9.665, 8.575, 5.662], [4.387, 8.602, 5.235], [7.998, 0.047, 13.892], [6.776, 9.222, 8.692], [4.164, 3.359, 9.882], [3.887, 5.355, 16.357], [8.072, 8.752, 7.828], [10.422, 10.203, 12.351], [10.068, 6.589, 10.376], [1.938, 3.24, 6.877], [7.418, 10.422, 9.592], [5.655, 5.412, 12.518], [8.782, 5.704, 9.957], [1.843, 8.073, 8.351], [3.144, 2.26, 6.397], [6.768, 6.412, 11.936], [1.388, 6.0, 6.352], [6.403, 2.129, 10.522], [4.971, 0.527, 5.645], [1.571, 10.002, 12.583], [1.742, 9.541, 5.453], [8.94, 4.404, 10.968], [8.966, 5.626, 8.346], [7.314, 6.298, 10.38], [8.928, 4.722, 12.597], [0.643, 9.047, 7.81], [0.4, 2.81, 6.573], [0.682, 1.259, 10.032], [2.182, 4.626, 6.114], [3.635, 8.975, 11.508], [7.349, 1.279, 14.711], [7.006, 9.18, 5.4], [5.868, 2.868, 6.089], [1.496, 6.551, 7.883], [10.315, 5.756, 6.054], [2.732, 10.437, 11.446], [5.797, 8.368, 9.706], [8.16, 8.385, 6.233], [6.898, 0.654, 10.962], [10.063, 8.838, 11.542], [10.125, 0.452, 6.182], [8.85, 5.644, 6.723], [1.43, 2.592, 10.598], [0.329, 9.528, 6.272], [1.931, 0.169, 10.026], [4.987, 1.571, 8.149], [7.6, 0.456, 17.746], [1.714, 8.043, 9.948], [9.874, 1.693, 7.154], [10.212, 0.891, 11.265], [5.549, 10.385, 11.35], [2.157, 7.042, 5.375], [6.026, 7.868, 12.184], [5.264, 8.843, 11.152], [2.342, 4.922, 10.867], [8.309, 3.635, 13.548], [5.635, 9.435, 7.565], [4.702, 1.822, 6.556], [6.578, 3.609, 8.451], [3.113, 8.473, 7.427], [0.545, 7.66, 11.033], [9.673, 10.429, 13.748], [1.97, 3.516, 8.462], [2.559, 3.55, 9.947], [10.328, 1.296, 8.639], [8.047, 4.34, 6.259], [5.516, 2.665, 9.277], [7.188, 3.207, 6.981], [5.518, 9.542, 5.951], [3.564, 2.001, 22.938], [0.063, 0.531, 24.331], [3.797, 7.458, 16.921], [7.06, 2.001, 22.942], [5.309, 4.488, 24.708], [5.315, 6.929, 24.758], [8.814, 3.003, 16.566], [5.316, 9.738, 24.704], [6.12, 2.706, 17.013], [6.79, 5.416, 15.343], [7.382, 2.953, 19.301], [5.591, 7.194, 19.7], [1.826, 0.581, 20.692], [0.106, 4.48, 20.615], [0.061, 4.529, 22.75], [0.058, 7.252, 22.945], [0.069, 9.78, 22.746], [10.289, 6.299, 19.745], [1.816, 9.735, 24.702], [7.352, 3.192, 15.301], [3.561, 4.529, 22.752], [4.405, 3.677, 17.312], [0.062, 2.003, 22.944], [5.651, 0.695, 17.571], [0.032, 4.961, 13.003], [3.562, 7.25, 22.948], [8.81, 4.488, 24.706], [0.024, 3.308, 18.996], [7.066, 7.248, 22.939], [1.498, 1.936, 19.279], [8.686, 2.02, 18.268], [1.787, 3.288, 21.033], [1.816, 1.676, 24.754], [3.564, 0.53, 24.329], [3.759, 4.339, 20.518], [8.808, 6.933, 24.765], [7.192, 8.602, 19.264], [4.84, 0.765, 19.278], [8.83, 3.803, 21.168], [3.568, 9.775, 22.747], [7.062, 5.782, 24.335], [8.81, 3.118, 23.233], [5.196, 5.771, 21.032], [10.067, 0.848, 19.406], [1.743, 8.468, 20.925], [3.825, 10.235, 14.479], [7.061, 0.533, 24.333], [8.811, 8.368, 23.23], [3.499, 7.842, 19.119], [1.809, 4.485, 24.706], [8.816, 9.741, 24.698], [4.409, 9.59, 17.022], [5.002, 5.384, 14.455], [1.811, 8.366, 23.23], [2.998, 5.979, 13.724], [1.836, 6.778, 17.69], [7.499, 9.162, 14.527], [5.31, 1.681, 24.76], [5.311, 3.12, 23.233], [5.315, 8.366, 23.231], [1.806, 6.927, 24.76], [7.062, 9.778, 22.749], [0.057, 5.781, 24.336], [6.871, 4.309, 20.584], [5.246, 8.516, 21.095], [1.813, 3.118, 23.23], [3.559, 5.78, 24.338], [3.036, 3.204, 18.755], [8.81, 1.681, 24.76], [7.063, 4.526, 22.751], [0.143, 9.878, 20.629], [5.25, 3.16, 21.138], [7.063, 7.565, 15.905], [5.652, 7.27, 17.622], [5.087, 3.416, 14.675], [1.812, 1.107, 15.199], [8.727, 7.444, 17.484], [2.752, 0.034, 16.247], [3.688, 1.838, 13.983], [3.46, 1.234, 11.94], [7.598, 6.182, 19.806], [7.773, 0.435, 12.275], [9.108, 8.535, 20.987], [5.082, 4.727, 18.889], [2.095, 5.746, 20.318], [0.124, 8.537, 18.995], [4.753, 7.448, 15.042], [8.673, 7.636, 19.264], [1.818, 5.113, 12.64], [2.309, 3.552, 13.26], [1.984, 0.439, 17.88], [1.545, 7.23, 19.376], [3.972, 1.585, 16.475], [8.171, 6.184, 12.772], [3.025, 8.366, 13.792], [2.285, 8.703, 15.893], [1.398, 7.108, 12.3], [3.726, 9.907, 20.481]]}, "structure_after_r2SCAN": {"cell_angstrom": [10.5, 10.5, 30.0], "elements": "Si O O O O Si Si O O O Si O Si O O Si Si O Si Si O O O O O O O Si O O Si O O O O O O O Si O Si Si O O Si O Si O O O O Si O O O O Si O O O Si O O Si O O Si O O Si Si Si O Hf Hf O O O O O O O O Hf O Hf O O O O O Hf O Hf O Hf O O O O O Hf Hf O O Hf Hf O O O O O Hf Hf O O O O Hf Hf O O O O Hf Hf O O O O Hf Hf O O Hf Hf O Hf Hf O O O Hf O Dy O O O O W Dy O O O O O O O O W W O O W O O Dy O O Dy", "tags": "00000101101101110010101010110010110000110110010101101101111000011010010022122212111111222121212112212111221211122211112212211211122222211221221111111111111111111111111111", "positions_angstrom": [[2.89, 8.423, 5.81], [7.888, 6.806, 6.158], [8.286, 2.009, 7.136], [9.665, 8.575, 5.662], [4.387, 8.602, 5.235], [8.146, -0.134, 13.802], [6.776, 9.222, 8.692], [4.197, 3.359, 9.856], [4.129, 5.071, 16.176], [8.072, 8.752, 7.828], [10.572, 10.109, 12.338], [10.127, 6.506, 10.406], [1.938, 3.24, 6.877], [7.401, 10.422, 9.579], [5.718, 5.041, 12.359], [8.846, 5.641, 9.955], [1.843, 8.073, 8.351], [3.144, 2.26, 6.397], [6.741, 6.16, 11.866], [1.388, 6.0, 6.352], [6.352, 2.027, 10.548], [4.971, 0.527, 5.645], [1.722, 9.948, 12.482], [1.742, 9.541, 5.453], [9.0, 4.309, 10.916], [8.966, 5.626, 8.346], [7.357, 6.198, 10.351], [8.985, 4.568, 12.556], [0.643, 9.047, 7.81], [0.4, 2.81, 6.573], [0.74, 1.175, 9.983], [2.182, 4.626, 6.114], [3.713, 8.898, 11.302], [7.435, 1.0, 14.7], [7.006, 9.18, 5.4], [5.868, 2.868, 6.089], [1.496, 6.551, 7.883], [10.315, 5.756, 6.054], [2.826, 10.344, 11.299], [5.899, 8.287, 9.681], [8.16, 8.385, 6.233], [6.96, 0.592, 11.004], [10.163, 8.709, 11.623], [10.125, 0.452, 6.182], [8.85, 5.644, 6.723], [1.496, 2.491, 10.568], [0.329, 9.528, 6.272], [1.999, 0.105, 9.892], [4.987, 1.571, 8.149], [7.982, 0.056, 17.469], [1.73, 8.004, 9.943], [9.874, 1.693, 7.154], [10.313, 0.752, 11.218], [5.782, 10.148, 11.558], [2.157, 7.042, 5.375], [5.826, 7.532, 12.11], [5.337, 8.702, 11.119], [2.363, 4.835, 10.865], [8.458, 3.385, 13.44], [5.635, 9.435, 7.565], [4.702, 1.822, 6.556], [6.578, 3.609, 8.451], [3.113, 8.473, 7.427], [0.637, 7.548, 11.07], [9.822, 10.35, 13.729], [1.97, 3.516, 8.462], [2.591, 3.489, 9.932], [10.328, 1.296, 8.639], [8.047, 4.34, 6.259], [5.538, 2.636, 9.286], [7.188, 3.207, 6.981], [5.518, 9.542, 5.951], [4.018, 1.401, 22.689], [0.517, -0.07, 24.082], [4.125, 7.102, 16.726], [7.513, 1.4, 22.693], [5.762, 3.888, 24.458], [5.768, 6.329, 24.509], [9.178, 2.623, 16.386], [5.769, 9.137, 24.455], [6.393, 2.403, 16.881], [6.988, 5.014, 15.22], [7.804, 2.486, 19.024], [5.998, 6.6, 19.415], [2.248, 0.003, 20.483], [0.554, 3.946, 20.377], [0.514, 3.928, 22.501], [0.512, 6.652, 22.696], [0.523, 9.179, 22.497], [10.686, 5.75, 19.49], [2.27, 9.134, 24.452], [7.649, 2.908, 15.27], [4.015, 3.929, 22.503], [4.649, 3.306, 17.033], [0.515, 1.403, 22.695], [6.029, 0.33, 17.335], [0.053, 4.922, 12.999], [4.016, 6.649, 22.699], [9.263, 3.888, 24.457], [0.472, 2.783, 18.753], [7.52, 6.647, 22.69], [1.922, 1.399, 19.113], [9.14, 1.545, 18.065], [2.22, 2.726, 20.803], [2.27, 1.076, 24.505], [4.018, -0.07, 24.08], [4.196, 3.808, 20.283], [9.262, 6.332, 24.516], [7.603, 8.073, 19.055], [5.285, 0.227, 19.061], [9.292, 3.225, 20.922], [4.022, 9.174, 22.498], [7.516, 5.182, 24.086], [9.264, 2.518, 22.984], [5.699, 5.182, 20.806], [10.47, 0.334, 19.226], [2.149, 7.901, 20.683], [4.054, 9.969, 14.218], [7.515, -0.068, 24.084], [9.265, 7.768, 22.981], [3.874, 7.364, 18.872], [2.263, 3.884, 24.457], [9.27, 9.141, 24.449], [4.787, 9.224, 16.74], [5.186, 5.046, 14.348], [2.265, 7.765, 22.981], [3.13, 5.693, 13.678], [2.182, 6.341, 17.44], [7.68, 8.905, 14.266], [5.763, 1.081, 24.511], [5.765, 2.52, 22.984], [5.769, 7.766, 22.982], [2.259, 6.326, 24.511], [7.516, 9.178, 22.5], [0.511, 5.18, 24.087], [7.345, 3.784, 20.398], [5.658, 7.893, 20.838], [2.266, 2.518, 22.981], [4.013, 5.18, 24.088], [3.447, 2.658, 18.534], [9.264, 1.08, 24.511], [7.517, 3.925, 22.502], [0.554, 9.33, 20.405], [5.701, 2.619, 20.853], [7.381, 7.212, 15.646], [6.024, 6.9, 17.346], [5.073, 3.106, 14.66], [2.033, 0.746, 15.134], [9.081, 6.967, 17.206], [3.099, -0.354, 16.055], [3.717, 1.586, 13.843], [3.639, 1.114, 11.734], [8.006, 5.616, 19.486], [7.957, 0.466, 12.235], [9.534, 7.947, 20.743], [5.271, 4.451, 18.585], [2.492, 5.191, 20.054], [0.507, 8.017, 18.744], [5.084, 7.107, 14.814], [9.071, 7.106, 18.998], [1.86, 4.936, 12.644], [2.247, 3.31, 13.158], [2.382, -0.101, 17.723], [1.918, 6.701, 19.148], [4.282, 1.182, 16.285], [8.123, 5.985, 12.766], [3.4, 8.047, 13.57], [2.648, 8.322, 15.654], [1.558, 6.976, 12.281], [4.175, 9.338, 20.245]]}, "notes_on_the_results": {"known_limit": "Where our DFT code holds a lanthanide's 4f shell in the core, it uses pslibrary's PAW files with an added f projector. That projector was set by agreement with VASP, so a repeat in VASP isn't wholly independent. "}, "run_times": ["melt and quench of 2 cells with the learned potential PET-MAD, 64 runs (170 atoms): 2,054 to 5,430 s each on 4 vCPUs (AMD EPYC, Intel Xeon).", "r²SCAN relaxation in our DFT code, 128 runs (170 atoms): 115 to 960 s each on 16 vCPUs (AMD EPYC, Intel Xeon).", "HSE06 single point in our DFT code, 4 runs (170 atoms): 704 to 1,156 s each on 16 vCPUs (AMD EPYC, Intel Xeon)."]}